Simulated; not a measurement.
{"formula": "Cu3Au", "space_group": "Pm-3m", "property": "the elastic constants, and the bulk, shear and Young's moduli, in a hybrid", "method": {"name": "small strains in a hybrid, starting from the crystal as relaxed in r²SCANh", "program": "dft", "run_in": "r²SCANh", "as_run": ["The DFT code strained the relaxed crystal in r²SCANh. Its stresses are corrected for a coarse k-mesh by runs of r²SCAN. r²SCAN has next to no gap there, so that correction is rough. With unscreened exchange a metal's shear constants may be further off."], "in_general": "The crystal is strained slightly along each independent direction, in the hybrid that relaxed it and its own magnetic order. Each cell's atoms are relaxed on a coarse k-mesh, and r²SCAN's change of stress on a fine one corrects for that, except in a magnetic or correlated insulator, or where a strain nearly closes r²SCAN's gap. The moduli are Hill's means at 0 K. The DFT code relaxes the crystal and each strained cell's atoms, and gives the stresses. Our own scripts combine them and fit the constants.", "caveats": ["Those differ slightly, which adds to the error of any difference between the runs, and can by itself fail a check.", "It also exists as a random alloy. This is the ordered form, which has the same cubic axes."]}, "caution": "Some of these results are doubtful; see the notes after them.", "values": {"bulk_modulus_in_GPa": 156, "shear_modulus_in_GPa": 48, "Young's_modulus_in_GPa": 131}, "structure": {"cell": {"a": 3.736}, "sites": [["Cu", "3c", 0, 0.5, 0.5], ["Au", "1a", 0, 0, 0]], "relaxed_in": "r²SCANh", "starting_structure": "a measured one from the Crystallography Open Database"}, "notes_on_the_results": {"notes": ["The DFT code strained the relaxed crystal in r²SCANh. Its stresses are corrected for a coarse k-mesh by runs of r²SCAN. r²SCAN has next to no gap there, so that correction is rough. With unscreened exchange a metal's shear constants may be further off.", "Elastic constants in GPa (atoms relaxed under strains of about 2%): C₁₁ = 190, C₁₂ = 139, C₄₄ = 74.4.", "A polycrystal, by Hill's mean: bulk modulus 156 GPa, shear modulus 48.4 GPa, Young's modulus 131 GPa, Poisson's ratio 0.36.", "With 686 k-points on the coarse mesh in place of 500, the bulk and shear moduli are 156 and 52.1 GPa, and single strains' stiffnesses move by up to 22%.", "Held at the hybrid's lattice and not its own, and with its atoms relaxed, r²SCAN gives a bulk modulus of 160 GPa and a shear modulus of 51.2 GPa."], "on_the_method": {"caveats": ["With 686 k-points on the coarse mesh in place of 500, the bulk and shear moduli are 156 and 52.1 GPa, and single strains' stiffnesses move by up to 22%."]}}, "run_times": {"this_calculation": ["r²SCAN relaxation in a fixed cell for the elastic constants, 3 runs (4 atoms, 20×20×20 k-mesh, 1 step): 5 to 39 s each on 16 vCPUs, summing to 64 s.", "r²SCANh relaxation in a fixed cell for the elastic constants, 2 runs (4 atoms, 500 k-points, 1 step): 60 s to 2.1 min each on 16 vCPUs (AMD EPYC).", "r²SCAN single point for the elastic constants, 4 runs (4 atoms): from 5 s (500 k-points) to 6 s (686 k-points) on 4 vCPUs (AMD EPYC), summing to 22 s.", "r²SCAN single point for the elastic constants, 2 runs (4 atoms, 20×20×20 k-mesh): 16 to 29 s each on 16 vCPUs.", "r²SCANh single point for the elastic constants, 2 runs (4 atoms, 686 k-points): 52 s to 1.9 min each on 16 vCPUs (AMD EPYC).", "Together these used 2.1 vCPU-hours."]}}